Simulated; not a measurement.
{"film": "amorphous Ga₂O₃", "defect": "one added H", "method": "Plane-wave PAW DFT in VASP 6.6.1, with the potentials In_d, Ga_d_GW, Zn, O and H, at 450 eV, in a periodic amorphous cell of about 72 metal atoms, made self-consistent at the one k-point (¼, ¼, ¼). Each run begins with a rough one in PBEsol, which in a charged cell gives a BRMIX warning, as it starts from neutral atoms. Every run is a single point at a structure that r²SCAN relaxed in our DFT code, in a cell that a learned potential had quenched. A defect's structure is a minimum from a search about one site. It needn't be the lowest there, nor its charge the stable one. The cell has one defect for about 100 O, and a uniform background cancels any charge. Its O are matched to the perfect film's by the least movement, which also names any vacant site, and a distance from the defect is from the nearest of that site and its H. r²SCAN and LAK are meta-GGAs, and HSE06 is a screened hybrid. A quadrupole coupling, as NMR sees it, is C_Q = eQV_zz/h, where V_zz is the largest principal value in size of the electric field gradient at the nucleus, with the atoms at rest and no spin. η is that tensor's asymmetry, from 0 to 1, and near 1 the sign of C_Q means little. Q is 2.85783 for ²H, −25.58 for ¹⁷O, 772 for ¹¹⁵In, 107 for ⁷¹Ga and 122 for ⁶⁷Zn, in mb (Pyykkö, Mol. Phys. 116, 1328, 2018), the last good to 8%. The cores are frozen, so their polarisation is left out. The atoms described are any H, any hydroxyl's O, the nearest metal to any H on metal and, where electrons are trapped, the nearby metal or pair of metals whose spheres gain most s electrons in r²SCAN. Beside an H, those must also match the metals that hold the electrons in our DFT code. If that leaves no O or no metal, the most changed one is added, which is that within 4 Å whose 1s level the defect moves most, up or down. In, Ga and Zn count as bonded to O within 2.65, 2.35 and 2.5 Å, and to H within 2.45, 2.2 and 2.25, and H to O within 1.3.", "film's_making": "The film is modelled by 8 cubic, periodic and stoichiometric cells of 180 atoms, with no surface and no hydrogen of their own. A learned potential cooled each from a melt, at 10 K/ps from 1,900 to 700 K, at no pressure. r²SCAN relaxed the cells to zero pressure, though a cube keeps a shear stress of about 1 GPa, and aged them: it put a vacancy (neutral, and +2) or a proton at each O, or a hydride beside each metal atom, relaxed, undid that and relaxed again, and kept any form that was over 0.04 eV lower with no O–O or metal–metal bond. A wider search can still find lower ones. A sputtered or ALD film isn't made so, and its structure may differ.", "known_errors": "Against PySCF's r²SCAN with all electrons in 11 small molecules, the gradients at In, Ga and Zn were on average 10 to 12% too small with the usual potentials, and 2 to 4% with semicore ones, which free the next s and p shells. With either they were about 4% too small at O, and 3% too large at H. In four cells of amorphous InGaZnO₄, semicore potentials raised In's by 10%, Ga's by 9% and Zn's by 4%. No value here is corrected for that. In five defects' cells with the usual potentials, a cutoff of 600 eV or four k-points moved an element's in r²SCAN by under 1% on average. No larger cell was tried, and no second code has repeated a film.", "lab_check": "Against seven measured couplings of Zn, Ga and O in crystalline oxides and hydroxides, r²SCAN's median miss was 20%, which misses our bar of 15%, LAK's 20% and HSE06's 18%. r²SCAN's were 20 to 26% too small at three Ga, 43% at the one Zn, and up to 17% too large at three O. With semicore potentials, which we tried afterwards, its median miss was 18%. We found none at In or H, or in a film.", "series": "Quadrupole couplings: added H atoms in amorphous Ga₂O₃", "cell": {"name": "cell 7, site 75", "atoms_with_no_defect": "Ga72 O108", "side_Å": 12.8, "film's_density_g/cm³": 5.26}, "charge": "−1", "hydrogen_is": "a hydroxyl", "atoms_within_4_Å_of_the_defect_or_described_below,_by_their_numbers_in_this_cell,_xyz_in_Å": "H 180: 0.00 0.00 0.00; O 161: -0.64 0.70 0.27; O 84: 0.95 -1.42 0.43; Ga 22: 0.48 -0.56 2.15; O 79: 1.56 0.06 -1.67; Ga 33: -2.18 0.30 -0.76; O 174: 1.55 0.96 1.51; Ga 60: 0.71 2.23 0.43; Ga 26: 0.26 -1.10 -2.23; O 75: -1.45 -0.45 -2.20; Ga 63: 2.69 -1.08 -0.36; Ga 15: -0.30 -2.98 0.11; O 104: 0.36 2.68 -1.33; O 110: -1.31 -1.14 2.54; Ga 54: -2.25 -2.11 1.18; O 149: 0.22 -2.84 -1.68; O 120: -3.24 -0.67 0.47; Ga 67: 1.52 1.75 -2.47; O 134: -0.20 3.20 1.70; O 129: -3.33 1.69 -0.42; O 138: 0.34 0.57 3.70; O 160: -2.49 2.00 2.17; O 142: 1.64 -1.93 2.95; O 98: 3.91 0.37 0.15; Ga 16: 3.34 1.41 1.60", "about_this_form": ["Its H is bonded as at charge +1, and metals nearby trap the two further electrons. Except in Ga-rich films with no In, such forms nearly always lie over their site's form at +1 in HSE06, even with the Fermi level at the conduction edge.", "The film doesn't go back once this defect is undone, so its changes include a lasting rearrangement."], "nuclei": [{"nucleus": "²H of atom 180", "is": "a hydroxyl's H", "neighbours_(and_how_many_O_each_metal_has)": "nearest O at 0.985 and 1.76 Å; its O has Ga at 1.89 Å (4 O), Ga at 2.05 Å (5 O)", "C_Q_MHz": {"r²SCAN": 0.223, "LAK": 0.221, "HSE06": 0.225}, "η": {"r²SCAN": 0.12, "LAK": 0.12, "HSE06": 0.12}}, {"nucleus": "¹⁷O of atom 161", "is": "a hydroxyl's O", "neighbours_(and_how_many_O_each_metal_has)": "Ga at 1.89 Å (4 O), Ga at 2.05 Å (5 O); H at 0.985 Å", "from_the_defect_Å": 0.99, "in_the_perfect_film": "Ga at 1.83 Å (4 O), Ga at 1.92 Å (5 O), Ga at 1.96 Å (6 O)", "moved_from_there_Å": 0.32, "in_the_perfect_film_in_r²SCAN": {"C_Q_MHz": 6.11, "η": 0.44}, "C_Q_MHz": {"r²SCAN": 5.46, "LAK": 5.46, "HSE06": 5.55}, "η": {"r²SCAN": 0.83, "LAK": 0.96, "HSE06": 0.81}}, {"nucleus": "⁷¹Ga of atom 15", "is": "a metal with a share of the trapped electrons", "neighbours": "O at 1.86, 1.87, 2.03 and 2.28 Å; nearest metal Ga at 2.40 Å", "from_the_defect_Å": 3.0, "in_the_perfect_film": "O at 1.82, 1.85, 1.85, 1.92 and 2.21 Å; nearest metal Ga at 2.82 Å", "moved_from_there_Å": 0.42, "s_electrons_gained_in_r²SCAN": 0.1, "in_the_perfect_film_in_r²SCAN": {"C_Q_MHz": 15.8, "η": 0.92}, "C_Q_MHz": {"r²SCAN": 28.3, "LAK": 29.4, "HSE06": 29.2}, "η": {"r²SCAN": 0.87, "LAK": 0.92, "HSE06": 0.89}}, {"nucleus": "⁷¹Ga of atom 54", "is": "a metal with a share of the trapped electrons", "neighbours": "O at 1.87, 1.88 and 1.91 Å; nearest metal Ga at 2.40 Å", "from_the_defect_Å": 3.31, "in_the_perfect_film": "O at 1.80, 1.82, 1.82 and 1.83 Å; nearest metal Ga at 3.04 Å", "moved_from_there_Å": 0.55, "s_electrons_gained_in_r²SCAN": 0.08, "in_the_perfect_film_in_r²SCAN": {"C_Q_MHz": 13.5, "η": 0.64}, "C_Q_MHz": {"r²SCAN": -24.2, "LAK": -25.8, "HSE06": -25.2}, "η": {"r²SCAN": 0.35, "LAK": 0.34, "HSE06": 0.35}}], "other_atoms_within_4_Å": {"columns": "the atom (and its neighbours), its distance from the defect in Å, C_Q in MHz in the perfect film in r²SCAN, the same here in r²SCAN, LAK and HSE06, and η here in r²SCAN", "rows": ["O 84 (Ga3, was Ga4) 1.76 3.99 4.58 4.40 4.68 0.89", "Ga 22 (5 O, was 6 O) 2.27 -6.2 18.5 18.8 18.9 0.47", "O 79 (Ga3) 2.28 6.46 6.42 6.15 6.53 0.13", "Ga 33 (4 O) 2.32 24.8 -28.1 -28.1 -29.5 0.02", "O 174 (Ga3, was Ga4) 2.36 2.15 4.26 4.08 4.42 0.24", "Ga 60 (5 O) 2.38 -6.2 -16.8 -17.0 -17.5 0.39", "Ga 26 (4 O, was 5 O) 2.50 18.3 16.5 16.6 17.2 0.71", "O 75 (Ga2) 2.67 4.99 -5.54 -5.24 -5.71 0.77", "Ga 63 (5 O, was 6 O) 2.92 -17.8 -6.7 -6.6 -6.9 0.84", "O 104 (Ga3) 3.01 5.53 6.02 5.64 6.21 0.22", "O 110 (Ga3) 3.08 6.27 5.68 5.32 5.88 0.53", "O 149 (Ga3) 3.31 3.66 4.40 4.13 4.57 0.55", "O 120 (Ga3) 3.34 3.55 4.26 3.99 4.39 0.76", "Ga 67 (4 O) 3.38 -19.1 -17.1 -17.3 -17.8 0.60", "O 134 (Ga3) 3.63 5.93 5.60 5.32 5.72 0.25", "O 129 (Ga3) 3.76 4.38 4.12 3.90 4.21 0.24", "O 138 (Ga3) 3.76 6.30 5.95 5.70 6.08 0.72", "O 160 (Ga3) 3.86 4.89 4.63 4.37 4.76 0.54", "O 142 (Ga3) 3.89 5.51 5.33 5.09 5.45 0.26", "O 98 (Ga3) 3.93 5.36 5.71 5.43 5.83 0.43", "Ga 16 (5 O) 3.96 -19.9 -23.1 -23.4 -24.0 0.25"]}, "run_times": ["r²SCAN ground state, with core levels and field gradients, in VASP, 2 runs (180 to 181 atoms): 559 to 1,113 s each on 16 vCPUs (AMD EPYC, Intel Xeon).", "LAK ground state, with core levels and field gradients, in VASP (181 atoms): 759 s on 16 vCPUs (AMD EPYC).", "HSE06 ground state, with core levels and field gradients, in VASP (181 atoms): 2,990 s on 16 vCPUs (Intel Xeon)."]}